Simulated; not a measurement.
{"formula": "Bi(IO3)3", "space_group": "P2_1/c", "property": "spin–orbit splittings at the band edges", "method": {"name": "r²SCAN with spin–orbit coupling", "program": "dft", "known_error": "In our tests on 11 semiconductors with no atom heavier than tellurium, r²SCAN's split-off energies were typically 5% under the measured ones (in Carrier and Wei, arXiv:cond-mat/0403409), while its gaps are usually too narrow, and its spin splittings have had only one test against measurement (Sakano et al., arXiv:1205.3005)."}, "notes": ["The bands, and so the gap, were made self-consistent with spin–orbit coupling, with no atom moved.", "The crystal has an inversion, which with time reversal keeps every level twofold, so no band's spins are split.", "Coordinates of k are in the reciprocal axes of the conventional cell.", "The remaining notes are on the crystal's structure and ground state.", "With spin–orbit coupling a gap in r²SCAN is usually too narrow, so it needn't be nearer the real one than the gap without."], "caution": "The crystal's structure or ground state is in some doubt; see the notes after the results.", "structure": {"cell": {"a": 8.887, "b": 6.014, "c": 16.798, "beta": 114.71}, "sites": [["Bi", "4e", 0.1507, 0.2195, 0.1052], ["I", "4e", 0.071, 0.1845, 0.353], ["I", "4e", 0.3565, 0.6416, 0.5211], ["I", "4e", 0.4146, 0.5993, 0.8], ["O", "4e", 0.0611, 0.0539, 0.6991], ["O", "4e", 0.097, 0.6128, 0.6702], ["O", "4e", 0.1082, 0.1003, 0.4629], ["O", "4e", 0.1343, 0.608, 0.4912], ["O", "4e", 0.336, 0.5916, 0.8834], ["O", "4e", 0.3422, 0.1767, 0.2549], ["O", "4e", 0.357, 0.0791, 0.9455], ["O", "4e", 0.3717, 0.0076, 0.6362], ["O", "4e", 0.4028, 0.0255, 0.12]], "relaxed_in": "r²SCAN", "starting_structure": "a measured one from the Crystallography Open Database"}, "values": {"r²SCAN_gap_without_the_coupling_eV": 3.44, "r²SCAN_gap_with_the_coupling_eV": 3.12, "valence_top_at": "near k = (0.5, 0.17, 0)", "conduction_bottom_at": "zone-boundary point k = (0.5, 0, 0)", "valence_spin_splitting_meV": 0, "valence_spin_splitting_coefficient_α_eV_Å": 0, "conduction_spin_splitting_meV": 0, "conduction_spin_splitting_coefficient_α_eV_Å": 0}, "ground_state": {"method": "r²SCAN", "program": "dft", "energy_above_hull_meV_per_atom": 0, "magnetic_order": "none"}, "notes_on_the_results": {"notes": ["Without the coupling, neither edge is a threefold level that lies clear of the other bands, so no split-off energy is given.", "The remaining notes are on the crystal's structure and ground state.", "The ground state's band edges weren't searched for again with spin–orbit coupling, so its gap with that may be too wide.", "Without spin–orbit coupling, a wide gap in r²SCAN of an oxide of Bi is typically within about 10% of the measured edge of absorption."]}, "run_times": {"this_property": ["r²SCAN+SOC single point with band energies (52 atoms, 12 k-points, with a search for the band edges over many further k-points): 96 s on 16 vCPUs (Intel Xeon)."]}}